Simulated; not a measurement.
{"formula": "BaSe3", "space_group": "Cmcm", "property": "band gap", "method": {"name": "HSE06, without phonons or spin–orbit coupling, but for the values that name the coupling", "program": "dft", "known_error": "In our tests on 27 semiconductors to which it gave under 1 eV, HSE06 missed the measured gap by 0.2 eV on average."}, "notes": ["Coordinates of k are in the reciprocal axes of the conventional cell."], "caution": "The crystal's structure or ground state is in some doubt; see the notes after the results.", "structure": {"cell": {"a": 8.338, "b": 10.664, "c": 5.956}, "sites": [["Ba", "4c", 0, 0.1476, 0.25], ["Se", "4c", 0, 0.7253, 0.25], ["Se", "8g", 0.2143, 0.8708, 0.25]], "relaxed_in": "r²SCAN+rVV10", "starting_structure": "a calculated one from the Alexandria database"}, "values": {"band_gap_eV": 0.92, "gap_type": "direct", "valence_top_at": "zone-boundary point k = (0, 1, 0)", "conduction_bottom_at": "zone-boundary point k = (0, 1, 0)", "least_direct_gap_eV": 0.92, "band_gap_with_spin_orbit_eV": 0.91}, "measured": ["Measured on BaSe3 (P-421m): band gap 1.6 eV (powder, optical absorption edge).", "Measured on BaSe3 (P-421m): smallest direct gap 1.7 eV (powder, optical absorption edge)."], "ground_state": {"method": "r²SCAN+rVV10", "program": "dft", "energy_above_hull_meV_per_atom": 88, "band_gap_eV": 0.27, "magnetic_order": "none"}, "notes_on_the_results": {"notes": ["The gap with spin–orbit coupling is HSE06's, less the 0.01 eV that the coupling takes from the gap in r²SCAN on this structure.", "The remaining notes are on the crystal's structure and ground state.", "The crystal lies 88 meV per atom above another structure of this formula, a measured one (COD 7221478) in space group P-42_1m."]}, "run_times": {"this_property": ["HSE06 single point with band energies, 2 runs (8 atoms, 75 k-points): 13 s (bands at 5 k-points) and 24 s (bands at 1 k-point) on 16 vCPUs.", "r²SCAN single point, 2 runs (8 atoms): 5 s (36 k-points) and 8 s (160 k-points) on 4 vCPUs (AMD EPYC).", "r²SCAN single point with band energies (8 atoms, 90 k-points, bands at 96 k-points): 12 s on 16 vCPUs (Intel Xeon).", "r²SCAN single point with band energies (8 atoms, 90 k-points, bands at 4 k-points): 7 s on 4 vCPUs (AMD EPYC).", "r²SCAN+SOC single point with band energies (8 atoms, 75 k-points, with a search for the band edges over many further k-points): 18 s on 16 vCPUs (Intel Xeon).", "Together these used 19 vCPU-minutes.", "Of these, the runs added for a study of the band edges with spin–orbit coupling (methods run: r²SCAN, r²SCAN+SOC) used 9.3 vCPU-minutes.", "A calculation may also rest on runs that weren't added for it."]}}